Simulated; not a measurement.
{"formula": "Cu2CrS4", "space_group": "P-42m", "property": "Pockels effect", "method": {"name": "r²SCAN perturbation theory for χ⁽²⁾, the Raman tensors and the Born charges, and r²SCAN+rVV10 finite displacements for the vibrations at Γ, in a clamped cell at 0 K and at low optical frequency", "program": "The DFT code, with our own scripts for combining those by Veithen, Gonze and Ghosez's formula", "known_error": "The error of these figures isn't known, since our tests against measurement counted no such run."}, "notes": ["Copper's filled 3d levels lie too high in r²SCAN, which often makes the gap far too narrow, so the electrons' response may be several times too large.", "A direction in square brackets is a lattice vector's.", "The remaining notes are on the crystal's structure and ground state.", "r²SCAN+rVV10 puts Cu's and Ag's filled d levels too high, so such a compound's gap is typically 0.6 to 1.1 eV too narrow, and can close."], "caution": "Some of these results are doubtful; see the notes after them.", "structure": {"cell": {"a": 5.207, "c": 5.124}, "sites": [["Cu", "2e", 0.5, 0, 0], ["Cr", "1a", 0, 0, 0], ["S", "4n", 0.2301, 0.2301, 0.2503]], "relaxed_in": "r²SCAN+rVV10", "starting_structure": "a calculated one, made by putting other elements into a structure from the Materials Project or the Crystallography Open Database and relaxing it with the learned potential PET-OMat"}, "values": {"largest_r_pm_per_V": null, "largest_n3r_pm_per_V": null, "largest_n3r_over_the_permittivity_along_the_field_pm_per_V": null}, "ground_state": {"method": "r²SCAN+rVV10", "program": "dft", "energy_above_hull_meV_per_atom": 153, "magnetic_order": "none"}, "notes_on_the_results": {"notes": ["This run failed a check, so its figures are only in these notes, as calculated, and aren't given as values. In r²SCAN+rVV10 the least direct gap is only 0.55 eV, under our limit of 0.7 eV, below which a response of third order depends strongly on the gap, and may not be converged.", "The electrons' response keeps r²SCAN's own gap, which is about 0.6 eV on its k-mesh, though a mesh can miss the band edges. The cell is clamped, as above its acoustic resonances, so the part that a piezoelectric strain adds is left out.", "r in pm/V, with its electrons' and its ions' parts in brackets, and x, y and z along a, b and c: r₄₁ = −0.36 (−0.44, +0.08), r₆₃ = −0.04 (−0.30, +0.26), and symmetry gives the rest.", "The largest coefficient for any polarisation of the light and direction of the field is 0.36 pm/V, for light polarised along [101] and a field along b. The clamped permittivity along that field is 9.44.", "Of that coefficient, taken as positive, the electrons give +0.44 pm/V and the ions −0.08. The ions' largest parts come from the vibrations at 319 cm⁻¹ (−0.27 pm/V, with its kinetic energy 81% on S and 12% on Cu), 106 cm⁻¹ (+0.16 pm/V, with 57% on Cu and 40% on S) and 214 cm⁻¹ (−0.06 pm/V, with 60% on Cu and 39% on S).", "The electrons' refractive index n at low frequency is 2.971 for light polarised across c and 2.454 along it. A field E changes the refractive index n by −n³rE/2.", "The product n³r reaches 7.14 pm/V, for light polarised at θ = 53° from z and φ = 45° from x, and a field at θ = 85° from z and φ = 45° from x. There n is 2.750 and r is 0.34 pm/V, of which the electrons give +0.44 pm/V and the ions −0.09. The ions' largest parts come from the vibrations at 319 cm⁻¹ (−0.26 pm/V, with its kinetic energy 81% on S and 12% on Cu) and 106 cm⁻¹ (+0.15 pm/V, with 57% on Cu and 40% on S).", "The ratio of n³r to the clamped permittivity along the field reaches 0.76 pm/V, for about the same light and field as n³r. That permittivity is 9.32.", "The remaining notes are on the crystal's structure and ground state.", "Another structure of this formula, one built by analogy with a form of Cu₂WS₄, in space group I-42m, lies 7 meV per atom below the crystal."]}, "run_times": {"this_property": ["r²SCAN DFPT Raman tensors and χ⁽²⁾ with their ground state (7 atoms, 5×5×5 k-mesh, 7×7×7 k-mesh for the density and further k-points of its own for the field's response): 72 s on 16 vCPUs (Intel Xeon).", "r²SCAN+rVV10 finite-difference Γ-point phonons with their ground state (7 atoms, 250 k-points): 69 s on 16 vCPUs (Intel Xeon).", "r²SCAN DFPT permittivity and Born charges with their ground state (7 atoms, 250 k-points, further k-points of its own for the field's response): 45 s on 4 vCPUs (Intel Xeon 6975P-C).", "Together these used 41 vCPU-minutes."]}}